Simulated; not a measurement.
{"formula": "Ba3Fe2TcO9", "space_group": "P-3m1", "property": "plasma frequency and Fermi velocity", "method": {"name": "r²SCAN+U (U = 2.5 eV on Fe)", "program": "The DFT code and BoltzTraP2 26.3.1", "known_error": "In our tests on 28 metals, its plasma frequencies missed the measured ones by 13% in the median and were mostly too high, most of all in the magnets Fe and FeSn, at 1.7 and 2.6 times the measured."}, "notes": ["BoltzTraP2 interpolated the bands from 449 irreducible k-points. The sums over the Fermi surface are at 300 K, without spin–orbit coupling. The plasma frequency is Drude's, unscreened. All electrons are taken to have one mean free path λ, which isn't calculated. Correlations that make electrons heavier are left out.", "These figures depend on the U, and this method can leave a real Mott insulator metallic.", "These are the figures of the magnetic order that is given, and can change much with that order.", "The remaining notes are on the crystal's structure and ground state.", "r²SCAN+U can choose the wrong magnetic order, or give one to a crystal that really has none."], "caution": "Some of these results are doubtful; see the notes after them.", "values": {"plasma_frequency_eV": 1.13, "rms_fermi_velocity_1e5_m_per_s": 1.48, "resistivity_times_mean_free_path_1e-16_ohm_m2": 62.1, "lowest_plasma_frequency_eV": 0.07, "highest_plasma_frequency_eV": 1.38, "resistivity_times_mean_free_path_along_best_axis_1e-16_ohm_m2": 41.5, "resistivity_times_mean_free_path_along_worst_axis_1e-16_ohm_m2": null}, "structure": {"cell": {"a": 5.687, "c": 7.001}, "sites": [["Ba", "1a", 0, 0, 0], ["Ba", "2d", "1/3", "2/3", 0.3294], ["Fe", "2d", "1/3", "2/3", 0.8512], ["Tc", "1b", 0, 0, 0.5], ["O", "3e", 0.5, 0, 0], ["O", "6i", 0.1599, 0.8401, 0.6581]], "relaxed_in": "r²SCAN+U (U = 2.5 eV on Fe)", "starting_structure": "a calculated one from the Alexandria database"}, "ground_state": {"method": "r²SCAN+U", "program": "dft", "energy_above_hull_meV_per_atom": 0, "magnetic_order": "antiferromagnetic"}, "notes_on_the_results": {"notes": ["The plasma frequency is 1.38 eV in the ab plane and 0.07 along c, with a root mean square of 1.13. On their own k-mesh, these sums have 0.29 states per eV and atom at the Fermi level.", "The resistivity times λ is 41.5 × 10⁻¹⁶ Ω m² in the ab plane and 8400 along c, with a harmonic mean of 62.1. A product of over 999 isn't given as a value, since it is only rough, and the k-mesh's noise can make it far too low.", "A plasma frequency under 0.2 eV may be mostly the k-mesh's noise.", "The remaining notes are on the crystal's structure and ground state.", "The Tc ions lie on a symmetry axis and, by a rough count from the net moment, may have their d level partly filled. Uniform strains that split it led to no clearly lower state, but no run started from a Jahn–Teller distortion that alternates from ion to ion. So r²SCAN+U could have missed a gap that needs such a distortion, or an order of the orbitals or charges.", "The ground state's Fermi level lies about 0.2 eV above a gap of about 1.0 eV, with 2 electrons between them for every 30 atoms.", "The crystal comes out as a metal with its U, which suits insulators: a U favours moments, and an order of charges or orbitals that would open a gap can be missed."]}, "run_times": {"this_property": ["r²SCAN+U single point with band energies, 7 runs (30 atoms, 243 k-points, spin-polarised): from 71 s (bands at 31 k-points) to 4.2 min (bands at 320 k-points) on 16 vCPUs (Intel Xeon), summing to 20 min.", "BoltzTraP2, band interpolation and Boltzmann transport, 4 runs (30 atoms, 6 bands): from 3 s (31 irreducible k-points) to 3 s (449 irreducible k-points) on 4 vCPUs (AMD EPYC), summing to 12 s.", "Together these used 5.2 vCPU-hours."]}}